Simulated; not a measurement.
{"formula": "K2LiAlH6", "space_group": "R-3m", "property": "large polarons", "method": {"name": "r²SCAN, by Fröhlich's model and Feynman's solution of it, from the band masses, the Born charges and the vibrations at Γ", "program": "dft", "known_error": "In our tests on six simple semiconductors and halides, the electrons' coupling lay within 20% of the value that follows from measurements in five (listed by Devreese, arXiv:cond-mat/0004497) and was half of it in CuCl (whose measured phonon we took from memory), and holes, edges of d or f bands and compounds of Pb, Bi or Po weren't tested."}, "notes": ["Masses are in electron masses, at the polar phonons' energy from each band edge, and α is the Fröhlich coupling. The model leaves out short-range forces, which can trap a carrier whatever its α.", "Here k is in the reciprocal vectors of the cell that is given.", "The remaining notes are on the crystal's structure and ground state.", "The gap in r²SCAN is typically 20 to 30% too narrow, by our tests."], "structure": {"cell": {"a": 5.564, "c": 27.142}, "sites": [["K", "6c", 0, 0, 0.127], ["K", "6c", 0, 0, 0.2863], ["Li", "6c", 0, 0, 0.4075], ["Al", "3a", 0, 0, 0], ["Al", "3b", 0, 0, 0.5], ["H", "18h", 0.1445, 0.8555, 0.4608], ["H", "18h", 0.1512, 0.8488, 0.0372]], "relaxed_in": "r²SCAN", "starting_structure": "a calculated one from the Materials Project"}, "values": {"electron_frohlich_coupling": 1.53, "electron_polaron_binding_meV": 163, "electron_polaron_mass_m_e": 0.61, "hole_frohlich_coupling": 2.1, "hole_polaron_binding_meV": 226, "hole_polaron_mass_m_e": 1.3, "mean_longitudinal_polar_phonon_meV": 104}, "ground_state": {"method": "r²SCAN", "program": "dft", "energy_above_hull_meV_per_atom": 0, "magnetic_order": "none"}, "notes_on_the_results": {"notes": ["ε∞ is 3.14 and ε₀ is 7.73, and 1/ε∞ − 1/ε₀, as a mean over directions, is 0.188. The longitudinal polar modes that screen most lie between 31 and 175 meV. One mean stands for them only roughly.", "Electrons, at Γ: the conductivity mass is 0.46, and α uses ⟨√m⟩² = 0.46. Summed over the polar modes, α is 1.53, and with a mean phonon of 105 meV the length √(ħ/2mω) is 8.9 Å. The polaron is bound by 163 meV, and its mass is 0.61.", "Holes, at the zone-boundary point k = (0, 0.5, 1): the conductivity mass is 0.80, and α uses ⟨√m⟩² = 0.87. Summed over the polar modes, α is 2.10, and with a mean phonon of 104 meV the length √(ħ/2mω) is 6.5 Å. The polaron is bound by 226 meV, and its mass is 1.3. With the band's anisotropy, the coupling is taken to add to the polaron's mass as α = 2.34 would in a round band. By direction and band, the masses run from about 0.57 to 2.3 or more, so one mass stands for them only roughly."]}, "run_times": {"this_property": ["r²SCAN DFPT Γ-point phonons, permittivity and Born charges with their ground state (20 atoms, 32 k-points, further k-points of its own for the field's response): 18 s on 16 vCPUs (AMD EPYC).", "r²SCAN single point with band energies, 2 runs (20 atoms, 32 k-points): 6 s (bands at 56 k-points) and 6 s (bands at 98 k-points) on 16 vCPUs (AMD EPYC).", "Together these used 8.0 vCPU-minutes."]}}